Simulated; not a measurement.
{"formula": "TlLa2SbO7", "space_group": "Imma", "property": "relaxed structure and formation energy", "method": {"name": "r²SCAN", "program": "our DFT code", "known_error": "On oxides and halides in our tests, it missed measured formation enthalpies by 0.07 eV per atom and volumes by 1% on average. Its competing phases and elements may have used any of our builds. Put on one zero, their energies agreed within 0.13 meV per atom in nine of ten, but about one magnetic run in fifty ended in another state."}, "notes": ["A learned potential took the relaxation's first steps, and DFT finished it. No distortion of lower symmetry was looked for, except any that an order of spins or orbitals brings, so the crystal may be unstable against one.", "The values with spin–orbit coupling rest on a further run, with no atom moved. All the others leave it out. In our tests on six compounds, our DFT code and VASP differed by 0.01 eV per atom on average in the coupling's effect on the formation energy.", "The hull is built from a list of measured and predicted phases of these elements, in the same method. Most of those were relaxed by a learned potential and then loosely by DFT, which in a few left the potential's cell as it was.", "Without spin–orbit coupling, which lowers free atoms of Tl, Pb, Bi and Po, the cohesive energy is too high.", "A label such as La1 counts that element's sites, in the structure's order.", "Our list of phases has no other structure of this formula, so none was compared.", "The gap in r²SCAN is typically 20 to 30% too narrow, by our tests."], "values": {"formation_energy_eV_per_atom": -2.479, "energy_above_hull_meV_per_atom": 0, "cohesive_energy_eV_per_atom": 5.42, "band_gap_eV": 1.93, "gap_is_direct": true, "least_direct_gap_eV": 1.93, "density_g_per_cm3": 7.4, "volume_Å3_per_atom": 14.6, "magnetic_order": "none", "formation_energy_with_spin_orbit_eV_per_atom": -2.466, "band_gap_with_spin_orbit_eV": 1.92, "least_direct_gap_with_spin_orbit_eV": 1.92, "dimensions_of_bonding": 3, "is_polar": false, "nearest_neighbours_Å": {"Sb–O": 1.99, "Tl–O": 2.2, "La–O": 2.32}, "neighbours": {"Tl": "6 O (2 at 2.20 and 4 at 2.30 Å) [TlO₆ octahedron, angles 79 to 101°]", "La1 and La2": "8 O at 2.32 to 2.84 Å", "Sb": "6 O (4 at 1.99 and 2 at 2.04 Å) [SbO₆ octahedron, angles 83 to 97°]", "O1": "2 Tl at 2.20 Å (118° apart) and 2 La at 2.52 Å", "O2": "2 Sb at 2.04 Å (146° apart) and 2 La at 2.84 Å", "O3": "4 La (2 at 2.32 and 2 at 2.39 Å)", "O4": "1 Sb at 1.99 Å, 1 Tl at 2.30 Å and 2 La at 2.57 and 2.67 Å"}, "shortest_distances_of_other_pairs_Å": {"Tl–Tl": 3.78, "La–La": 3.78, "La–Sb": 3.78, "Tl–La": 3.85, "Tl–Sb": 3.85, "Sb–Sb": 3.9}, "lowest_mixture_of_other_formulas": [{"formula": "La3SbO7", "space_group": "Cmcm", "share_of_atoms": 0.5, "formation_energy_eV_per_atom": -3.158, "structure_is_from": "the Materials Project"}, {"formula": "LaSbO4", "space_group": "P2_1/c", "share_of_atoms": 0.273, "formation_energy_eV_per_atom": -2.58, "structure_is_from": "the Materials Project"}, {"formula": "Tl2O3", "space_group": "Ia-3", "share_of_atoms": 0.227, "formation_energy_eV_per_atom": -0.783, "structure_is_from": "the Materials Project"}], "energy_above_that_mixture_meV_per_atom": -18}, "structure": {"cell": {"a": 7.552, "b": 7.792, "c": 10.916}, "sites": [["Tl", "4c", 0.25, 0.25, 0.25], ["La", "4a", 0, 0, 0], ["La", "4d", 0.25, 0.25, 0.75], ["Sb", "4b", 0, 0, 0.5], ["O", "4e", 0, 0.25, 0.1463], ["O", "4e", 0, 0.25, 0.5554], ["O", "4e", 0, 0.25, 0.8735], ["O", "16j", 0.1938, 0.0214, 0.3779]], "relaxed_in": "r²SCAN", "before_relaxation": {"source": "a guess, made by putting other elements into another crystal's structure, and relaxing or resizing it with learned potentials", "space_group": "Imma", "cell": {"a": 7.552, "b": 7.786, "c": 10.889}, "sites": [["Tl", "4c", 0.25, 0.25, 0.25], ["La", "4a", 0, 0, 0], ["La", "4d", 0.25, 0.25, 0.75], ["Sb", "4b", 0, 0, 0.5], ["O", "4e", 0, 0.25, 0.1462], ["O", "4e", 0, 0.25, 0.556], ["O", "4e", 0, 0.25, 0.8729], ["O", "16j", 0.194, 0.0213, 0.3775]]}}, "notes_on_the_results": {"notes": ["Through its 6 O, Tl shares edges with 6 La, and corners with 2 Tl (Tl–O–Tl 118°) and 4 Sb. Through its 8 O, La1 shares edges with 4 Tl, 6 La and 2 Sb. Through its 8 O, La2 shares edges with 2 Tl, 6 La and 4 Sb. Through its 6 O, Sb shares edges with 6 La, and corners with 4 Tl and 2 Sb (Sb–O–Sb 146°).", "The formation energy is relative to hcp Tl, double hcp La, rhombohedral Sb and O₂ molecules.", "The relaxed crystal is itself among the listed phases, one built by analogy with a form of Gd₂InSbO₇.", "No moments survive from a start with parallel spins.", "The band gap is direct, at Γ."]}, "run_times": {"relaxation_and_ground_state": ["The learned potential PET-MAD, first guess at the structure, which DFT may not use (22 atoms): 10 s on 4 vCPUs (AMD EPYC).", "Our DFT code, r²SCAN single point, 3 runs (22 atoms): from 13 s (3×3×3 k-mesh) to 34 s (5×5×5 k-mesh) on 4 vCPUs (Intel Xeon), summing to 72 s.", "Our DFT code, r²SCAN relaxation (22 atoms, 3×3×3 k-mesh, 5 steps): 21 s on 4 vCPUs (Intel Xeon).", "Our DFT code, r²SCAN single point with band energies (22 atoms, 3×3×3 k-mesh, bands at 54 k-points): 6 s on 16 vCPUs (AMD EPYC).", "Our DFT code, r²SCAN single point with band energies (22 atoms, 3×3×3 k-mesh, bands at 4 k-points): 14 s on 4 vCPUs (Intel Xeon).", "Our DFT code, r²SCAN+SOC single point with band energies (22 atoms, 3×3×3 k-mesh, bands at 10 k-points): 8 s on 16 vCPUs (AMD EPYC).", "Together these used 12 vCPU-minutes."]}}